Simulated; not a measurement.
{"formula": "C4H3CuI2N2", "space_group": "P2_1/c", "property": "electric field gradients and quadrupole couplings", "method": {"name": "r²SCAN+rVV10", "program": "dft", "known_error": "In our tests on 74 crystals, 83 quadrupole couplings of various elements lay typically 10% from the measured ones, and within 25% four times in five, though small ones can be far off."}, "notes": ["The gradients are for atoms at rest. Vzz is the tensor's principal value of largest size. A coupling is the size of eQVzz/h, for the isotope's tabulated quadrupole moment Q (Stone, IAEA, INDC(NDS)-0833, 2021). A site's number counts its element's sites in the structure's order.", "Spin–orbit coupling is left out, which can move the gradients at and beside I. In our tests it moved some heavy elements' by next to nothing, and Bi's in Bi₂Se₃ by over half.", "Our tests had no ²H, and no ¹⁴N in a molecule. Where water or a CH₃, NH₃ or NH₄ group turns, a measured coupling is an average, and can be far smaller.", "The remaining notes are on the crystal's structure and ground state.", "r²SCAN binds monovalent Cu in halides too weakly against divalent Cu and the metal, by 0.3 to 0.5 eV for each Cu atom in our tests against measurement. So it makes the real CuCl, CuBr and CuI unstable, and halides with less Cu too stable.", "r²SCAN+rVV10 puts Cu's and Ag's filled d levels too high, so such a compound's gap is typically 0.6 to 1.1 eV too narrow, and can close."], "caution": "Some of these results are doubtful; see the notes after them.", "values": {"sites": {"Cu": {"Vzz_1e21_V_per_m2": -7.26, "asymmetry": 0.61, "Vzz_axis": "at 18° to its shortest bond (to N)", "isotope": "63Cu", "quadrupole_coupling_size_MHz": 38.6, "highest_NQR_line_MHz": 20.5}, "C1": {"Vzz_1e21_V_per_m2": -2.79, "asymmetry": 0.98}, "C2": {"Vzz_1e21_V_per_m2": -3.14, "asymmetry": 0.94}, "C3": {"Vzz_1e21_V_per_m2": -1.87, "asymmetry": 0.5}, "C4": {"Vzz_1e21_V_per_m2": 2.61, "asymmetry": 0.99}, "N1": {"Vzz_1e21_V_per_m2": -6.77, "asymmetry": 0.2, "isotope": "14N", "quadrupole_coupling_size_MHz": 3.35, "highest_NQR_line_MHz": 2.68}, "N2": {"Vzz_1e21_V_per_m2": -6.96, "asymmetry": 0.4, "isotope": "14N", "quadrupole_coupling_size_MHz": 3.44, "highest_NQR_line_MHz": 2.92}, "H1": {"Vzz_1e21_V_per_m2": 2.8, "asymmetry": 0.08, "isotope": "2H", "quadrupole_coupling_size_MHz": 0.194, "highest_NQR_line_MHz": 0.149}, "H2": {"Vzz_1e21_V_per_m2": 2.71, "asymmetry": 0.07, "isotope": "2H", "quadrupole_coupling_size_MHz": 0.187, "highest_NQR_line_MHz": 0.144}, "H3": {"Vzz_1e21_V_per_m2": 2.75, "asymmetry": 0.08, "isotope": "2H", "quadrupole_coupling_size_MHz": 0.19, "highest_NQR_line_MHz": 0.146}, "I1": {"Vzz_1e21_V_per_m2": 114, "asymmetry": 0.1, "isotope": "127I", "quadrupole_coupling_size_MHz": 1903, "highest_NQR_line_MHz": 570}, "I2": {"Vzz_1e21_V_per_m2": -16.2, "asymmetry": 0.23, "isotope": "127I", "quadrupole_coupling_size_MHz": 270, "highest_NQR_line_MHz": 80.0}}}, "structure": {"cell": {"a": 4.171, "b": 13.931, "c": 12.872, "beta": 93.82}, "sites": [["Cu", "4e", 0.0021, 0.1789, 0.1753], ["C", "4e", 0.1093, 0.6939, 0.6503], ["C", "4e", 0.1266, 0.6696, 0.547], ["C", "4e", 0.1131, 0.189, 0.5014], ["C", "4e", 0.134, 0.1647, 0.3976], ["N", "4e", 0.0157, 0.7279, 0.4689], ["N", "4e", 0.0224, 0.223, 0.3204], ["H", "4e", 0.2002, 0.6454, 0.711], ["H", "4e", 0.2304, 0.6019, 0.5251], ["H", "4e", 0.2406, 0.0974, 0.3753], ["I", "4e", 0.2793, 0.0922, 0.6182], ["I", "4e", 0.4991, 0.5575, 0.3287]], "relaxed_in": "r²SCAN+rVV10", "starting_structure": "a measured one from the Crystallography Open Database"}, "ground_state": {"method": "r²SCAN+rVV10", "program": "dft", "energy_above_hull_meV_per_atom": 284, "magnetic_order": "none"}, "notes_on_the_results": {"notes": ["By Löwdin's projections, Cu's d orbitals hold 9.74 electrons, and dxy + dx²−y² − (dxz + dyz)/2 − dz² is +0.09, with z along the axis of Vzz. These counts move charge from anions to cations, so they compare only between sites with like neighbours, and to about 0.03 electron. A positive imbalance makes Vzz more positive, but uneven p orbitals, which aren't counted, often outweigh it.", "Where the asymmetry is near 1, Vzz's sign and axis say little."]}, "run_times": {"this_property": ["r²SCAN+rVV10 single point with electric field gradients (48 atoms, 56 k-points): 33 s on 16 vCPUs (AMD EPYC).", "r²SCAN+rVV10 single point (48 atoms, 56 k-points): 44 s on 16 vCPUs (AMD EPYC).", "Together these used 21 vCPU-minutes."]}}